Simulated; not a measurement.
{"formula": "MoSeS", "space_group": "P-6m2", "property": "Raman spectrum", "method": {"name": "harmonic modes at Γ, from force constants by displacements in r²SCAN+rVV10, and Born charges and Raman tensors by perturbation theory in r²SCAN, with Placzek's formula for a powder's areas at 532 nm and 300 K, off resonance", "program": "The DFT code, with our own scripts for the modes, their symmetries and their areas", "known_error": "In our tests on 40 insulators, half of 110 measured Raman lines were met within 1.4%, and nine in ten within 7%; the line of largest area was the one that is measured strongest in 8 of 10 crystals (whose spectra we took from memory), and no efficiency was set against a measured one."}, "notes": ["Strongest means of largest area. Widths aren't calculated, and a narrow line may stand taller.", "Only a few kinds of bond are examined in naming a mode's motion, so it may also stretch others.", "Polar modes are given at their transverse frequencies, with only the Raman area that is scattered within about 15 cm⁻¹ of those. Their longitudinal and oblique waves scatter at other frequencies, and are left out of the lines, the total and the shares."], "caution": "Some of these results are doubtful; see the notes after them.", "values": {"lines_allowed_by_symmetry": 7, "strongest_line_cm-1": 247, "strongest_line_percent_of_area": 43, "strongest_line_efficiency_1e-9_per_cm_per_sr": 2600, "total_efficiency_1e-9_per_cm_per_sr": 6100, "lines": [{"frequency_cm-1": 28, "symmetry": "E′", "area_percent_of_strongest": null, "kinetic_energy_and_motion": "Mo 52%, S 24%, Se 24%"}, {"frequency_cm-1": 171, "symmetry": "E″", "area_percent_of_strongest": "<1", "kinetic_energy_and_motion": "Se 100%"}, {"frequency_cm-1": 247, "symmetry": "A1′", "area_percent_of_strongest": 100, "kinetic_energy_and_motion": "Se 100%; stretches Mo–Se"}, {"frequency_cm-1": 279, "symmetry": "E″", "area_percent_of_strongest": "<1", "kinetic_energy_and_motion": "S 100%; stretches Mo–S"}, {"frequency_cm-1": 292, "symmetry": "E′", "area_percent_of_strongest": 13, "kinetic_energy_and_motion": "Mo 62%, Se 38%; stretches Mo–Se"}, {"frequency_cm-1": 372, "symmetry": "E′", "area_percent_of_strongest": 69, "kinetic_energy_and_motion": "S 60%, Mo 40%; stretches Mo–S"}, {"frequency_cm-1": 409, "symmetry": "A1′", "area_percent_of_strongest": 51, "kinetic_energy_and_motion": "S 100%; stretches Mo–S"}], "optical_modes_by_where_symmetry_allows_them": {"Raman": "2A1′ + 2E″", "infrared": "3A2″", "Raman and infrared": "3E′"}, "mean_electronic_permittivity": 12.48}, "structure": {"cell": {"a": 3.237, "c": 12.766}, "sites": [["Mo", "1a", 0, 0, 0], ["Mo", "1d", "1/3", "2/3", 0.5], ["Se", "2g", 0, 0, 0.3683], ["S", "2h", "1/3", "2/3", 0.1204]], "relaxed_in": "r²SCAN+rVV10", "starting_structure": "a calculated one from the Alexandria database"}, "ground_state": {"method": "r²SCAN+rVV10", "program": "dft", "energy_above_hull_meV_per_atom": 13, "magnetic_order": "none"}, "notes_on_the_results": {"notes": ["Its lines under 50 cm⁻¹ aren't counted among the strongest, in the shares or in the efficiencies. They lie close to the laser's own line, and their areas go nearly as the inverse square of an unsure frequency. As calculated, and in percent of the strongest line above 50 cm⁻¹, the area is 17 at 28 cm⁻¹.", "The line at 372 cm⁻¹ is 69% as strong as the strongest, so the calculation's error could make them change places.", "In the vibration at 247 cm⁻¹, with the largest move of an atom taken as 0.1 Å, the first-order changes of length include +0.07 Å for Mo–Se (2.51 Å long).", "For the three strongest lines above 50 cm⁻¹, the sites with at least 15% of the kinetic energy are: Se (100%) in the A1′ line at 247 cm⁻¹; S (60%) and Mo1 (40%) in the E′ line at 372 cm⁻¹; S (100%) in the A1′ line at 409 cm⁻¹. An element's sites are numbered in the structure's order.", "With a least direct gap of only 0.85 eV in r²SCAN+rVV10, the Raman strengths are rough, and in our test a gap of 1.2 eV gave ZnO the wrong strongest line. They grow fast as a gap narrows, so any error in the gap shows in them, and a laser of 2.33 eV that is near the real gap, or above it, gives other strengths, by resonance.", "A separate calculation of its harmonic spectrum, by frozen waves, found no imaginary mode at its own wavevectors.", "The remaining notes are on the crystal's structure and ground state.", "At its size, the gap in r²SCAN+rVV10 is typically 20 to 40% too narrow, by our tests, and can be under half the real one."]}, "run_times": {"this_property": ["r²SCAN+rVV10 finite-difference Γ-point phonons with their ground state (6 atoms, 300 k-points): 35 s on 16 vCPUs (AMD EPYC).", "r²SCAN DFPT permittivity and Born charges with their ground state (6 atoms, 300 k-points, further k-points of its own for the field's response): 13 s on 16 vCPUs (AMD EPYC).", "r²SCAN DFPT Raman tensors and χ⁽²⁾ with their ground state (6 atoms, 98 k-points, 676-point k-mesh for the density and further k-points of its own for the field's response): 79 s on 16 vCPUs (AMD EPYC).", "Together these used 34 vCPU-minutes."]}}